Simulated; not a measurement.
{"formula": "K2NaCo(CN)6", "space_group": "P2_1/c", "property": "elastic stiffness", "method": {"name": "r²SCAN, from the stresses under strains of about 1% with the atoms relaxed, at 0 K", "program": "dft", "known_error": "In our tests of r²SCAN on semiconductors and insulators without moments, the bulk modulus was typically 6% from the measured one (167 crystals), and the shear modulus 4%, mostly too high (57)."}, "notes": ["The constants are the independent ones, in Voigt's notation, with x along a and y in the plane of a and b.", "The first three moduli are a polycrystal's, as Hill's means of Reuss's and Voigt's bounds, and they give the sound speeds and the Debye temperature. The hydrostatic bulk modulus is a single crystal's, in the limit of zero pressure. The minimum conductivity is Cahill's estimate of what vibrations alone would carry in the same solid fully disordered, at high temperature, and isn't the crystal's.", "An elastically stable crystal can still have unstable vibrations.", "The remaining notes are on the crystal's structure and ground state.", "The gap in r²SCAN is typically 20 to 30% too narrow, by our tests.", "r²SCAN puts the magnetic metals Cr, Fe and Co too low in energy beside many of their compounds, so this crystal's energy above the hull may be too high."], "values": {"bulk_modulus_GPa": 20.7, "shear_modulus_GPa": 8.6, "young_modulus_GPa": 22.7, "poisson_ratio": 0.32, "elastically_stable": true, "elastic_constants_GPa": {"C11": 28.4, "C12": 19.6, "C13": 11.3, "C22": 39.0, "C23": 12.7, "C33": 34.7, "C44": 8.5, "C55": 5.9, "C66": 11.3, "C15": 0.3, "C25": 1.6, "C35": 0.0, "C46": 0.5}, "density_g_per_cm3": 1.95, "hydrostatic_bulk_modulus_GPa": 20.3, "bulk_modulus_bounds_GPa": [20.3, 21.0], "shear_modulus_bounds_GPa": [8.2, 9.0], "universal_anisotropy_index": 0.55, "bulk_over_shear_modulus": 2.4, "young_moduli_along_x_y_z_GPa": [17.7, 24.3, 29.2], "linear_compressibilities_along_x_y_z_per_TPa": [21.8, 8.8, 18.5], "longitudinal_sound_speed_km_per_s": 4.06, "transverse_sound_speed_km_per_s": 2.1, "mean_sound_speed_km_per_s": 2.35, "debye_temperature_K": 273, "minimum_lattice_thermal_conductivity_W_per_m_K": 0.7}, "structure": {"cell": {"a": 6.997, "b": 7.516, "c": 12.257, "beta": 123.5}, "sites": [["K", "4e", 0.2159, 0.0819, 0.7454], ["Na", "2a", 0, 0, 0], ["Co", "2d", 0.5, 0, 0.5], ["C", "4e", 0.2429, 0.1314, 0.4616], ["C", "4e", 0.324, 0.7084, 0.9511], ["C", "4e", 0.4161, 0.0282, 0.3273], ["N", "4e", 0.0803, 0.2115, 0.4351], ["N", "4e", 0.2094, 0.6653, 0.4193], ["N", "4e", 0.3616, 0.0488, 0.2198]], "relaxed_in": "r²SCAN", "starting_structure": "a measured one from the Crystallography Open Database"}, "ground_state": {"method": "r²SCAN", "program": "dft", "energy_above_hull_meV_per_atom": 61, "magnetic_order": "none"}, "run_times": {"this_property": ["r²SCAN relaxation in a fixed cell for the elastic constants, 9 runs (32 atoms, 36 k-points): from 12 s (1 step) to 29 s (5 steps) on 16 vCPUs (AMD EPYC), summing to 3.3 min."]}}